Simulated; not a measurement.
{"reaction": "SnPh4 → SnPh3 + Ph", "what": "Loss of Ph from tetraphenyltin as a radical, in the gas", "ligands": {"Ph": "phenyl"}, "about": "Each species is calculated as one uncharged molecule in vacuum, in its lowest form found, whatever its form in a real solid, liquid or vapour. Molecules are chosen to fill series, and some have never been made.", "series": ["Loss of Ph from MPh4 as a radical, in the gas", "Loss of X from SnX4 as a radical, in the gas", "Loss of Ph from SnPhZ3 as a radical, in the gas"], "method": {"program": "The DFT code, in Gaussian basis sets, with all electrons and scalar relativity (X2C).", "structures": "Shapes, conformers and spins were searched with the learned potential OrbMol-v2. The lowest few of each spin were then relaxed in PBE0-D3(BJ), which also gave the harmonic vibrations. That used x2c-TZVPPall on C and H, and the energies' basis on other atoms.", "energies": "Single points on those structures, each with a search for lower electronic states, in x2c-TZVPPall (quadruple zeta from K on) with added diffuse functions, and with no counterpoise correction. Open shells are unrestricted, and so is a singlet where that lowers it. Each species has the spin that is lowest in ωB97M-V, which is the main method. ωB97M(2) is a double hybrid.", "thermal_terms": "An ideal gas at 1 bar, of rigid rotors with PBE0-D3(BJ)'s unscaled harmonic vibrations. The entropy of modes under about 100 cm⁻¹ is damped by Grimme's formula. Only one conformer counts, so entropies and free energies of floppy molecules are rough. All the methods share these terms, and the spin–orbit shift.", "charges_and_bond_orders": "Intrinsic charges and spin populations come from the DFT code's own form of intrinsic atomic orbitals, and bond orders are Wiberg–Mayer indices in similar orbitals.", "spin_orbit_coupling": "Its shift is that of self-consistent two-component PBE0, in a triple-zeta basis with spin–orbit core potentials on heavy atoms. A light degenerate radical has its first-order lowering instead, and a free F, Cl or Br atom has its hydride's shift plus that lowering (an atom's from the DFT code's built-in PBE atom)."}, "check_against_measurements": "This reaction counts as unchecked, as the check had too few cases like it. On 36 measured main-group bond enthalpies (nearly all to H, halogens or alkyls, and none of them to Ga or In), ωB97M-V is off by a mean of 10 kJ/mol (3.1%), and passes the marks that were set beforehand.", "check_of_the_search": "Of 139 random reactions that were searched again, with 2.5 times the effort and other random starts, 0 of 263 species and 2 of 32 saddles came out over 4 kJ/mol lower. The largest fall in a barrier was 41 kJ/mol (13%). The reaction enthalpies moved by a mean of 0.1 kJ/mol (0.04%). That leaves out 1 whose repeat hadn't ended.", "products_less_reactants": {"enthalpy_at_298_K_kJ_per_mol": {"ωB97M-V": 335.8, "PBE0-D3(BJ)": 321.6, "r²SCAN-D4": 297.6, "ωB97M(2)": 342.3}, "agreement": "The 4 values agree on its sign. They span 45 kJ/mol, or 13% of ωB97M-V's.", "its_parts_kJ_per_mol": {"ωB97M-V electronic energy": 345.6, "spin–orbit shift": -0.2, "PBE0-D3(BJ) zero-point energy": -8.7, "heating to 298 K": -0.8}, "PBE0-D3(BJ)_entropy_at_298_K_J_per_mol_K": 193, "ωB97M-V_Gibbs_energy_at_1_bar_kJ_per_mol": {"298 K": 278, "500 K": 237, "700 K": 195}, "D3(BJ)_dispersion's_part_of_PBE0's_value_kJ_per_mol": 22.1}, "the_broken_bond_in_PBE0-D3(BJ)": {"ligand": "Ph", "distances_Å": {"Sn–C": 2.135}, "bond_order": 0.85, "relaxed_force_constant_N_per_m": 225, "ligand's_intrinsic_charge_e": -0.27, "ligand's_Bader_charge_e": -0.41, "electronic_energy_to_part_the_unrelaxed_fragments_kJ_per_mol": 348, "their_relaxation_afterwards_kJ_per_mol": {"the rest": -6, "the ligand": -11}}, "ceilings_on_the_rate": {"method": "A rough ceiling, as no path was searched: the equilibrium constant, times the rate at which the two products would rejoin if every collision of hard spheres 5 Å across did so, and at most kT/h. A barrier to rejoining, a change of spin or the need to line up makes the real rate lower, perhaps by powers of ten. It's the forward rate alone, in the high-pressure limit, so a small molecule at a reactor's pressure can be far slower, and a surface far faster. The rates aren't checked against measurements, and an error of 10 kJ/mol changes one 8-fold at 300 °C. The methods share their entropies, whose error can be tenfold too, and isn't in the spread.", "200 °C": {"log10_of_the_rate_per_s": {"ωB97M-V": -17.1, "PBE0-D3(BJ)": -15.5, "r²SCAN-D4": -12.8, "ωB97M(2)": -17.8}, "spread_across_methods_in_powers_of_ten": 4.9, "in_ωB97M-V": {"set_by": "the products' parting", "ΔH_kJ_per_mol": 334, "log10_of_the_prefactor_of_exp(−ΔH/RT)_per_s": 19.8}}, "300 °C": {"log10_of_the_rate_per_s": {"ωB97M-V": -10.5, "PBE0-D3(BJ)": -9.2, "r²SCAN-D4": -7.1, "ωB97M(2)": -11.1}, "spread_across_methods_in_powers_of_ten": 4.1, "in_ωB97M-V": {"set_by": "the products' parting", "ΔH_kJ_per_mol": 333, "log10_of_the_prefactor_of_exp(−ΔH/RT)_per_s": 19.8}}, "400 °C": {"log10_of_the_rate_per_s": {"ωB97M-V": -6.0, "PBE0-D3(BJ)": -4.9, "r²SCAN-D4": -3.0, "ωB97M(2)": -6.5}, "spread_across_methods_in_powers_of_ten": 3.5, "in_ωB97M-V": {"set_by": "the products' parting", "ΔH_kJ_per_mol": 331, "log10_of_the_prefactor_of_exp(−ΔH/RT)_per_s": 19.7}}}, "species": [{"species": "SnPh4", "name": "tetraphenyltin", "formula": "C24H20Sn", "spin": "singlet", "starts_relaxed": {"by the learned potential": 32, "by DFT, until clearly higher": 2}, "in_PBE0-D3(BJ)": {"bonds_to_the_centre": [{"ligand": "Ph", "count": 4, "distances_Å": {"Sn–C": 2.135}, "bond_order": 0.85, "relaxed_force_constant_N_per_m": 225, "ligand's_intrinsic_charge_e": -0.27}], "angles_degrees": {"C–Sn–C": [108, 110]}, "centre's_charge_e": {"intrinsic": 1.09, "Bader": 1.65}, "dipole_moment_D": 0.01, "highest_filled_level_eV": -7.12, "orbital_gap_eV": 6.47, "zero_point_energy_kJ_per_mol": 951.4, "entropy_at_298_K_J_per_mol_K": 655, "strongest_harmonic_infrared_bands_[cm⁻¹,km/mol]": [[274, 114], [723, 149], [751, 70], [3197, 89], [3209, 104]], "atoms_Å": "Sn 0.000 0.000 0.000; C 2.633 -1.021 -1.243; C 3.761 -0.999 -2.051; C 4.015 0.101 -2.857; C 3.141 1.178 -2.851; C 2.014 1.153 -2.041; C 1.744 0.053 -1.230; H 2.454 -1.883 -0.609; H 4.444 -1.840 -2.050; H 4.896 0.120 -3.487; H 3.340 2.042 -3.475; H 1.345 2.008 -2.040; C -0.386 -1.858 2.437; C -0.054 -2.498 3.623; C 1.188 -2.286 4.202; C 2.099 -1.437 3.591; C 1.764 -0.799 2.404; C 0.517 -0.999 1.815; H -1.359 -2.040 1.991; H -0.766 -3.165 4.095; H 1.449 -2.787 5.127; H 3.073 -1.273 4.037; H 2.492 -0.146 1.933; C -1.307 -1.964 -1.996; C -2.335 -2.652 -2.626; C -3.652 -2.421 -2.258; C -3.939 -1.500 -1.261; C -2.908 -0.814 -0.633; C -1.580 -1.040 -0.990; H -0.282 -2.149 -2.302; H -2.108 -3.367 -3.408; H -4.455 -2.956 -2.750; H -4.967 -1.313 -0.974; H -3.150 -0.088 0.137; C -0.326 2.631 1.589; C -0.760 3.924 1.845; C -1.557 4.585 0.922; C -1.921 3.950 -0.255; C -1.486 2.656 -0.509; C -0.682 1.981 0.408; H 0.289 2.123 2.325; H -0.478 4.415 2.769; H -1.897 5.594 1.123; H -2.548 4.461 -0.977; H -1.790 2.169 -1.430"}}, {"species": "SnPh3", "name": "triphenyltin", "formula": "C18H15Sn", "spin": "doublet", "⟨S²⟩_in_ωB97M-V": 0.753, "starts_relaxed": {"by the learned potential": 32, "by DFT, until clearly higher": 1}, "in_PBE0-D3(BJ)": {"bonds_to_the_centre": [{"ligand": "Ph", "count": 3, "distances_Å": {"Sn–C": 2.149}, "bond_order": 0.88, "relaxed_force_constant_N_per_m": 203, "ligand's_intrinsic_charge_e": -0.26}], "angles_degrees": {"C–Sn–C": [108]}, "centre's_charge_e": {"intrinsic": 0.78, "Bader": 1.19}, "centre's_intrinsic_spin_population": 0.77, "dipole_moment_D": 0.64, "highest_filled_level_eV": -5.38, "orbital_gap_eV": 2.62, "zero_point_energy_kJ_per_mol": 712.1, "entropy_at_298_K_J_per_mol_K": 560, "strongest_harmonic_infrared_bands_[cm⁻¹,km/mol]": [[264, 56], [720, 103], [749, 81], [3196, 67], [3209, 82]], "atoms_Å": "Sn 0.000 0.000 0.000; C -2.868 0.504 -1.046; C -3.886 0.649 -1.978; C -3.624 0.472 -3.328; C -2.341 0.147 -3.745; C -1.325 -0.001 -2.812; C -1.573 0.182 -1.452; H -3.087 0.652 0.006; H -4.886 0.905 -1.648; H -4.419 0.584 -4.056; H -2.132 0.007 -4.799; H -0.329 -0.260 -3.156; C 2.591 1.678 0.384; C 3.503 2.692 0.132; C 3.288 3.575 -0.917; C 2.158 3.442 -1.709; C 1.244 2.429 -1.455; C 1.446 1.538 -0.401; H 2.778 0.993 1.204; H 4.385 2.792 0.753; H 4.002 4.366 -1.116; H 1.984 4.131 -2.528; H 0.361 2.341 -2.079; C -0.422 1.481 2.682; C -0.977 1.751 3.925; C -1.961 0.922 4.442; C -2.388 -0.179 3.714; C -1.830 -0.450 2.473; C -0.846 0.381 1.938; H 0.342 2.143 2.287; H -0.642 2.614 4.489; H -2.393 1.132 5.413; H -3.156 -0.831 4.115; H -2.172 -1.319 1.920"}}, {"species": "Ph", "name": "phenyl radical", "formula": "C6H5", "smiles": "[c]1ccccc1", "spin": "doublet", "⟨S²⟩_in_ωB97M-V": 0.759}], "run_times": ["search over shapes, conformers and spins, with the learned potential OrbMol-v2, 3 runs (11 to 45 atoms): 17 to 506 s each on 4 vCPUs (AMD EPYC).", "PBE0-D3(BJ) relaxations and vibrations, in the DFT code (45 atoms): 695 s on 32 vCPUs (AMD EPYC).", "single points in four functionals, with PBE0's charges and bond orders, in the DFT code (45 atoms): 255 s on 32 vCPUs (AMD EPYC).", "PBE0-D3(BJ) relaxations and vibrations, in the DFT code (34 atoms): 1,032 s on 16 vCPUs (AMD EPYC).", "single points in four functionals, with PBE0's charges and bond orders, in the DFT code (34 atoms): 226 s on 16 vCPUs (AMD EPYC).", "PBE0-D3(BJ) relaxations and vibrations, in the DFT code (11 atoms): 28 s on 4 vCPUs (AMD EPYC).", "single points in four functionals, with PBE0's charges and bond orders, in the DFT code (11 atoms): 41 s on 4 vCPUs (AMD EPYC).", "PBE0 single points without and with spin–orbit coupling, in the DFT code, 2 runs (34 to 45 atoms): 63 to 279 s each on 16 vCPUs (AMD EPYC).", "PBE0 single points without and with spin–orbit coupling, in the DFT code (11 atoms): 17 s on 4 vCPUs (AMD EPYC).", "PBE0-D3(BJ) single points of the two unrelaxed fragments, in the DFT code (34 atoms): 18 s on 16 vCPUs (AMD EPYC)."]}